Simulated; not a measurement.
{"material": "amorphous Al₇₇La₂₃ oxynitride with 24% N", "nominal_atomic_percent": {"Al": 32.92, "La": 9.83, "N": 13.74, "O": 43.51}, "how_its_cells_were_made": "The learned potential PET-MAD-S 1.6 cooled 6 melts of about 102 atoms (starting temperature 3500 to 4200 K) at 77 to 93 K/ps, with its pressure corrected to DFT's, to 45% of their starting temperature, and then to 300 K in a few ps. VASP, in r²SCAN+rVV10 without spin, then relaxed each glass's atoms and volume at 0 K. Springs kept the hot anions from pairing. So fast a quench leaves more disorder than a real glass has, and the composition may really crystallise or unmix.", "cell": "Number 1 of 6. One cell's values scatter about the glass's.", "atoms_in_the_cell": {"Al": 34, "La": 10, "N": 14, "O": 45}, "structure": {"method": "A learned potential's quench, last relaxed in r²SCAN+rVV10 by our DFT code.", "cubic_cell_side_angstrom": 10.95, "positions_angstrom": {"Al": [[3.92, 9.24, 2.66], [4.66, 6.34, 2.39], [4.53, 4.61, 6.83], [3.25, 1.01, 1.07], [7.1, 2.65, 2.34], [5.21, 3.61, 0.86], [5.55, 9.84, 9.03], [1.66, 5.45, 10.55], [0.44, 2.62, 4.87], [7.1, 5.82, 1.07], [4.86, 2.16, 9.12], [1.08, 5.59, 5.52], [10.92, 3.19, 10.22], [2.79, 7.7, 9.48], [8.45, 7.35, 5.48], [9.4, 8.67, 3.03], [6.55, 7.99, 3.91], [5.3, 8.25, 0.08], [3.18, 6.94, 5.34], [1.96, 0.88, 9.76], [4.93, 5.48, 9.56], [8.26, 9.23, 7.87], [5.53, 7.43, 6.93], [8.33, 9.63, 10.81], [7.21, 7.16, 9.18], [1.18, 9.12, 4.64], [6.44, 2.54, 4.94], [1.6, 3.46, 1.24], [1.49, 9.75, 7.66], [10.05, 0.38, 8.8], [6.84, 5.35, 4.47], [7.74, 2.66, 10.75], [7.06, 1.16, 7.86], [9.25, 5.16, 10.21]], "La": [[6.56, 10.76, 2.08], [10.7, 7.25, 8.52], [3.47, 3.62, 3.99], [3.75, 0.5, 6.24], [8.86, 4.21, 7.0], [10.42, 0.57, 1.53], [1.58, 3.44, 7.68], [9.08, 0.34, 5.15], [1.37, 7.43, 2.02], [9.66, 4.87, 2.89]], "N": [[6.47, 6.41, 2.82], [5.43, 5.83, 7.86], [7.03, 3.98, 0.95], [0.05, 5.08, 9.71], [8.54, 0.08, 7.63], [6.43, 9.69, 10.75], [8.14, 8.75, 4.33], [6.09, 6.61, 10.62], [5.35, 0.46, 8.07], [0.39, 1.74, 9.15], [2.88, 5.21, 6.05], [6.53, 8.53, 8.02], [8.85, 9.61, 1.6], [8.64, 5.57, 5.05]], "O": [[2.38, 9.16, 3.37], [8.1, 1.64, 1.25], [8.64, 8.41, 9.52], [8.85, 5.94, 0.76], [8.4, 5.88, 8.83], [6.77, 2.16, 9.36], [1.58, 10.11, 5.97], [6.51, 7.01, 5.44], [9.26, 0.12, 10.34], [2.6, 2.34, 2.09], [1.45, 7.39, 10.64], [5.59, 4.32, 5.36], [0.1, 5.37, 6.92], [4.82, 1.88, 4.78], [3.52, 6.51, 3.67], [1.36, 7.33, 5.06], [7.32, 1.3, 3.83], [4.17, 8.73, 9.71], [5.41, 2.12, 1.81], [4.29, 4.75, 1.79], [4.2, 7.86, 1.48], [10.7, 9.67, 3.79], [1.91, 3.59, 10.46], [2.07, 2.27, 5.48], [10.43, 2.63, 6.34], [9.1, 3.39, 9.95], [1.5, 5.22, 1.45], [3.65, 1.44, 10.31], [1.67, 0.3, 0.47], [7.32, 2.28, 6.46], [10.88, 9.82, 8.4], [4.87, 3.79, 10.1], [10.26, 7.1, 2.87], [1.94, 8.1, 8.03], [5.37, 9.2, 3.59], [0.69, 4.34, 4.27], [4.07, 3.04, 7.67], [7.28, 3.72, 3.73], [10.84, 3.01, 1.09], [3.21, 5.97, 9.71], [2.5, 0.05, 8.31], [9.16, 8.07, 6.88], [4.14, 10.65, 1.73], [4.13, 8.12, 6.15], [10.44, 1.7, 3.75]]}}, "density": {"method": "The volume that VASP's r²SCAN+rVV10 gave after the learned potential's quench.", "known_error": "It was 4% from the measured density (root mean square) in 45 oxide glasses and dense films.", "g_per_cm3": 4.08}, "thermal_conductivity": {"method": "Calculated by the harmonic theory of Allen and Feldman, in r²SCAN+rVV10 without spin, by our plane-wave PAW DFT code. That relaxed the cell's atoms again at its volume, to 0.003 eV/Å, and found its force constants by perturbation theory, at 500 eV and Γ. They were interpolated to 4×4×4 wavevectors, with the long-ranged forces of the Born charges. A mode's diffusivity sums its couplings to the others by the heat flux, and we gave that sum's delta function a Gaussian's standard deviation of 1.3 meV, which is four spacings of the lower half of the modes. The modes have Bose–Einstein statistics, and the structure is frozen at every temperature. Anharmonicity, the long free paths of sound waves, any electrons' heat and a film's interfaces are left out.", "known_error": "It usually reads low, and it failed its check on films. For about 55 bulk oxide glasses at room temperature, it gave a median 0.8 of the measured value, and 0.65 to 1.1 for eight in ten. About a quarter of those were measured as diffusivities, which we multiplied by our own heat capacities. For 19 oxide and nitride films the median was 0.8 too, but that range was 0.5 to 1.6, and it predicted the changes between one laboratory's films no better than assuming none. In–Zn and In–Ga–Zn oxides read 0.45 to 0.75, and no oxide of Hf or Zr could be checked. Other temperatures are nearly unchecked, and the cold values can be much lower still, as Si₃N₄'s was at 100 K.", "at_300_k_w_per_m_k": 0.944, "along_x_y_and_z_at_300_k_w_per_m_k": [0.958, 0.884, 0.991], "by_temperature_w_per_m_k": {"100 K": 0.394, "150 K": 0.598, "200 K": 0.751, "250 K": 0.863, "300 K": 0.944, "400 K": 1.05, "500 K": 1.11, "600 K": 1.15}}, "dielectric_response": {"method": "Perturbation theory in r²SCAN+rVV10 by our DFT code, on a shifted 2×2×2 mesh, with the ions' part from the harmonic modes at Γ. One soft mode can dominate that part in a cell.", "known_error": "These weren't themselves checked against measurements. In 356 oxide cells both constants were a median 2% above those of a method in VASP, whose static constant erred by about 25% against measured oxides. That one was 1.6 to 1.8 times too high for five of nine films with much La or Zr, and only 0.4 to 0.6 of the four highest measured constants, those of Nb₂O₅, SrTa₂O₆, LaLuO₃ and a bismuth borate.", "electronic_dielectric_constant": 3.56, "static_dielectric_constant": 13.2, "mean_born_charges_e": {"Al": 2.6, "La": 3.97, "N": -2.42, "O": -2.1}}, "run_times": ["r²SCAN+rVV10 relaxation, perturbation theory with a field and Allen–Feldman sums in our DFT code (103 atoms): 447 s on 16 vCPUs (AMD EPYC)."]}